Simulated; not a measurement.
{"film": "amorphous InGaZnO₄", "defect": "one added H", "series": "Added H atoms in amorphous InGaZnO₄, from site to site", "method": "Plane-wave PAW DFT in our DFT code, at the one k-point (¼, ¼, ¼) and at the film's own fixed lattice. r²SCAN found the structures, with the middle of a smooth cutoff at 330 eV in the searches and then at 540 eV. HSE06, DD-PBE0 and HISS are single points at those structures, at 510 eV. DD-PBE0 has 1/ε∞ = 0.276 of exact exchange, by the film's calculated ε∞, and HISS is a double range-separated hybrid. An even number of electrons was relaxed without spin, and then tested for a lower magnetic state in r²SCAN, but in the hybrids only at saddles with a narrow gap. \"HSE06, relaxed\" is no single point, but has each structure converged again in HSE06. At each charge DFT relaxed starting structures about the site, and for a full shell that stayed there a learned potential proposed more. The lowest form at the site was taken, which needn't be the lowest in the cell. Where hops were searched, it then settled, step by step, into any lower minimum that it reaches with its electrons kept, either over less than 0.2 eV or, if that minimum is no hop away, by a way no higher than its lowest hop. Values are for the settled form unless they say otherwise. H was searched throughout one sphere, of radius 3.5 Å about an O, so its forms lie at different places. At +1 it's a hydroxyl. At −1 it was searched as H⁻ on metal, and separately as a hydroxyl beside two electrons that metals trap within 4.2 Å of the H, and a level takes the lower of those in each method unless it says otherwise. That second search mostly began by drawing two metals together as the O between them made way. It had no learned potential, hops or settling, so how fast its form arises is unknown, and charge 0 wasn't started from it. A formation energy has the Fermi level at the conduction edge, counts O from ½O₂ and H from ½H₂ at rest, and has Kumagai and Oba's correction for a charge's images. A level (q/q′) is the Fermi level at which those charges tie. Levels are counted from the same method's conduction edge in the perfect cell, with its atoms at rest, so a negative one is in the gap and a positive one in the band. That edge is at Γ, from a 2×2×2 mesh. Electrons that spread over more than a quarter of the atoms are the band's, and give no value. Atoms' shares and charges, lengths and harmonic wavenumbers are r²SCAN's. A free energy adds the ideal gas and three modes for each atom that comes or goes, and no other change in the film's vibrations or edges. To see whether the glass itself had relaxed, each full shell's form was undone, with any missing O put back in the best of up to 25 holes. A form one hop away wasn't, and may include such a gain. It's the end of one of the lowest few hops, and others may end lower. In, Ga and Zn count as bonded to O within 2.65, 2.35 and 2.5 Å, and to H within 2.45, 2.2 and 2.25. A bond to O is broken or made if it passes that by 0.15 Å on both sides. Coordinates are in Å from the O, the vacant site, the H or the middle of two H.", "film's_making": "The film is modelled by 8 cubic, periodic and stoichiometric cells of 168 atoms, with no surface and no hydrogen of their own. A learned potential cooled each from a melt, at 10 K/ps from 1,900 to 700 K, at no pressure. r²SCAN relaxed the cells to zero pressure, though a cube keeps a shear stress of about 1 GPa, and aged them: it put a vacancy (neutral, and +2) or a proton at each O, or a hydride beside each metal atom, relaxed, undid that and relaxed again, and kept any form that was over 0.04 eV lower with no O–O or metal–metal bond. A wider search can still find lower ones. A sputtered or ALD film isn't made so, and its structure may differ.", "known_errors": "At 34 sites r²SCAN's search was repeated with twice the effort and another seed. Of their 60 forms, 49 kept their energy within 0.05 eV. Seven came out lower, by up to 0.4 eV (about 30% of r²SCAN's gap), and four higher, by up to 0.75. Forms in five compositions were relaxed again in cells eight times as large, in r²SCAN at the lower cutoff and with no new search. Some bare vacancies then gave their electrons to the band, and fell by 0.4 to 1.5 eV (30% of r²SCAN's gap or more), so the small cell can hold forms that a film wouldn't. They were all three neutral ones whose filled level lay within 0.3 eV of the conduction edge, three of 13 from there to 0.7, and seven of nine at +1 within 0.6, but none of 13 deeper forms. With electrons kept at the defect, 39 levels moved by 0.05 eV (root mean square; 4% of that gap), and 81 formation energies by 0.06, but 20 others, in which more than five atoms move over 0.5 Å, by 0.18 (15%). At the same structures, 16 r²SCAN levels differed in VASP by 0.04 eV, and 40 formation energies by 0.07 (root mean squares; 3 and 5% of the gap). From each method's conduction edge, 29 levels lay on average 0.57 eV higher in r²SCAN than in the RPA with G₀W₀'s edge, and 0.40 higher in HSE06 (19 and 14% of G₀W₀'s gap). DD-PBE0's and HISS's differed from the RPA's by 2 and 5% of it (root mean squares), though their gaps are 17% wider. Those tests were made before the hydroxyl was searched at −1. With about twice the starts its energy stayed within 0.05 eV at 17 of 24 sites, fell at six, by up to 0.3 eV (about 25% of r²SCAN's gap), and rose at one, by 0.4. A site then also starts from the whole cell's other minima, which lowered about one in eight, by a median of 0.3 eV and up to 1.2. Others may be missed by as much. In cells eight times as large, 20 forms with two electrons trapped beside one H were relaxed again too. Five of the nine whose filled level lay over r²SCAN's conduction edge or within 0.3 eV of it gave them to the band, but none of 11 deeper ones. With their electrons kept, their levels moved by 0.05 eV (root mean square; 3% of r²SCAN's gap). With the hydroxyl, 13 r²SCAN levels differed in VASP by 0.02 eV (2% of the gap), and 11 lay on average 0.57 eV over the RPA's, HSE06's 0.36 over, DD-PBE0's 0.04 under and HISS's 0.06 over (19, 12, 1 and 2% of G₀W₀'s gap). The correction for images puts its whole charge at the H, which by a model of two point charges lowers its level by about 0.02 eV.", "lab_check": "We found no measured thermodynamic level or formation energy of this defect in an amorphous film, so those and their trends with composition are unchecked. r²SCAN and HSE06 make H a shallow donor in crystalline ZnO, In₂O₃ and β-Ga₂O₃, as H or muonium is observed to be, while DD-PBE0 and HISS put its (+1/−1) level 0.3 eV under β-Ga₂O₃'s conduction edge. In dense amorphous InGaZnO₄ each method makes the lowest H⁺ stabler than the lowest H⁻ up to the conduction edge, in all eight cells, and in HSE06 no neutral atom was stable at any of 58 sites, as measured carriers and muons imply. A hydroxyl beside two trapped electrons, which was searched after that check, is stabler than the cell's lowest H⁺ at the edge in one of them in DD-PBE0 and HISS, and in none in r²SCAN or HSE06. With no bar set, H⁻'s filled level there (at the 50 or so sites where it stood out from the valence band) was on average 27% shallower in HSE06 than a measured state that grows with H but may be OH's, and 3 to 6% deeper in HISS and DD-PBE0. Five of hydrogen's harmonic wavenumbers in crystalline ZnO and In₂O₃ were 5.3% from measured ones in r²SCAN (root mean square, with the stretches' anharmonicity taken out), which just misses our bar of 5%. HSE06's gap of amorphous InGaZnO₄ is 21% under measured ones, and DD-PBE0's and HISS's are 8 to 9% over.", "cell": {"atoms": "In24 Ga24 Zn24 O96", "side_Å": 12.92, "film's_density_g/cm³": 5.84}, "site": "cell 8, site 160, an O that was chosen at random, apart from its cell's others", "cell's_gap_eV": {"r²SCAN": 1.45, "HSE06": 2.57, "DD-PBE0": 3.51, "HISS": 3.45, "HSE06, relaxed": 2.63}, "calculated_static_permittivity_in_the_correction": 13.1, "charges": [{"charge": "+1", "starting_structures": "53, of which 10 went to another place or bonding", "hydrogen_is": "a hydroxyl", "hydrogen": [{"nearest_O_Å": 0.995, "next_O_Å": 1.65, "between_those_O_Å": 2.63, "nearest_O's_metals": "In at 2.10 Å (6 O), In at 2.14 Å (5 O)", "Bader_charge_e": 0.62}], "from_the_chosen_site_Å": 2.97, "film's_change": {"furthest_move": "O by 1.35 Å", "move_over_0.5_Å": "2 O, 1 Ga and 1 Zn", "bonds_broken": "1 Ga–O and 1 Zn–O", "bonds_made": "2 Ga–O and 1 Zn–O"}, "atoms_within_3.5_Å_xyz": "H 0.00 0.00 0.00; O -0.11 -0.20 0.97; O 0.44 0.29 -1.56; Zn 2.34 -0.23 -1.01; In -2.02 -1.16 1.08; O -1.43 -1.96 -0.87; Ga -0.04 -1.38 -2.20; In 1.67 -0.08 2.07; Zn 0.50 2.18 -1.72; O 1.51 -2.07 -1.32; O -2.93 0.60 0.37; O 3.36 0.37 0.60; In 0.57 3.22 1.05; O 2.06 2.76 -0.51; O -0.71 3.33 -0.73", "H's_wavenumbers_cm⁻¹": [3087, 1226, 884], "formation_energy_eV": {"r²SCAN": -1.11, "HSE06": -0.93, "DD-PBE0": -0.54, "HISS": -0.58, "HSE06, relaxed": -0.91}, "of_which_the_images'_correction_in_r²SCAN_eV": 0.1, "to_add_for_a_free_energy_eV": {"for its H, against 0.05 bar of H₂": {"100 °C": 0.44}}}, {"charge": "0", "searched_without": "any start from the hydroxyl beside trapped electrons, which with one electron may be a form too, and the lowest", "starting_structures": "2, of which 1 gave electrons to the conduction band", "hydrogen_is": "H on metal", "hydrogen": [{"nearest_O_Å": 2.63, "its_metals": "Zn at 1.70 Å (3 O), Zn at 1.73 Å (3 O)", "Bader_charge_e": -0.3}], "from_the_chosen_site_Å": 2.97, "film's_change": {"furthest_move": "O by 1.69 Å", "move_over_0.5_Å": "3 O and 1 Zn", "bonds_broken": "2 Zn–O", "bonds_made": "1 Zn–O"}, "formation_energy_eV": {"r²SCAN": 2.22, "HSE06": 2.75, "DD-PBE0": 2.82, "HISS": 2.93}}, {"charge": "−1", "searched_as": "H⁻ on metal", "starting_structures": "45, of which 9 went to another place or bonding and 6 gave electrons to the conduction band", "hydrogen_is": "H on metal", "hydrogen": [{"nearest_O_Å": 2.615, "its_metals": "Zn at 1.66 Å (3 O), Zn at 1.69 Å (3 O)", "Bader_charge_e": -0.44}], "from_the_chosen_site_Å": 3.19, "film's_change": {"furthest_move": "O by 1.75 Å", "move_over_0.5_Å": "2 O and 2 Zn", "bonds_broken": "2 Zn–O", "bonds_made": "1 Zn–O"}, "atoms_within_3.5_Å_xyz": "H 0.00 0.00 0.00; Zn 1.46 0.61 0.51; Zn -1.35 -0.07 1.00; O -2.55 -0.31 -0.50; Ga -1.98 0.68 -1.92; O 0.93 2.14 1.70; O 2.23 -0.61 1.79; O 2.77 0.88 -0.88; O -0.65 0.10 -2.99; O -1.16 -0.54 2.88; O -2.10 1.72 1.64; O 0.16 -3.11 -1.28; Zn -0.66 1.65 2.92; Ga 1.67 -2.36 1.90; O -0.01 -3.03 1.70; In -0.34 -1.96 -2.86", "H's_wavenumbers_cm⁻¹": [1611, 1030, 449], "highest_filled_Kohn–Sham_level_with_over_8%_on_H,_where_near_or_over_the_valence_edge_eV": {"HSE06": -2.32, "DD-PBE0": -3.26, "HISS": -3.19, "HSE06, relaxed": -2.34}, "formation_energy_eV": {"r²SCAN": 0.87, "HSE06": 0.67, "DD-PBE0": 0.24, "HISS": 0.17, "HSE06, relaxed": 0.64}, "of_which_the_images'_correction_in_r²SCAN_eV": 0.09, "to_add_for_a_free_energy_eV": {"for its H, against 0.05 bar of H₂": {"100 °C": 0.3}}}, {"charge": "−1", "searched_as": "a hydroxyl beside two trapped electrons", "starting_structures": "96, of which 42 gave electrons to the conduction band, 10 went to another place or bonding and 2 trapped their charge elsewhere in the film", "hydrogen_is": "a hydroxyl", "hydrogen": [{"nearest_O_Å": 0.989, "next_O_Å": 1.69, "between_those_O_Å": 2.67, "nearest_O's_metals": "Zn at 2.02 Å (5 O), Zn at 2.14 Å (4 O), In at 2.40 Å (6 O)", "Bader_charge_e": 0.6}], "trapped_electrons": {"of_the_highest_filled_level": "In with 3 O has 17% (and gains 0.67 e), Ga with 3 O has 15% (and gains 0.56 e)", "closest_of_those_metals": "In–Ga at 2.66 Å, against 3.23 in the perfect film"}, "from_the_chosen_site_Å": 2.8, "film's_change": {"furthest_move": "O by 3.32 Å", "move_over_0.5_Å": "5 O, 3 Ga, 2 Zn and 2 In", "bonds_broken": "3 In–O, 1 Ga–O and 2 Zn–O", "bonds_made": "3 In–O, 4 Ga–O and 6 Zn–O"}, "atoms_within_3.5_Å_xyz": "H 0.00 0.00 0.00; O 0.02 0.72 0.68; O 0.19 -1.06 -1.30; Zn -0.05 2.27 -0.78; Zn 1.21 -2.11 0.01; Zn 1.57 0.24 1.89; In -2.35 0.76 1.00; O 0.99 -1.71 1.91; Ga 1.37 -0.03 -2.42; O 0.18 1.41 -2.55; O -1.83 2.37 -0.19; Zn -0.79 -1.66 2.67; O -2.41 -1.08 1.94; Ga -0.85 -2.31 -2.30; O 2.84 0.85 -1.63; O -3.36 -0.26 -0.67; O 3.21 0.93 1.02", "H's_wavenumbers_cm⁻¹": [3225, 1106, 987], "trapped_electrons'_Kohn–Sham_level_eV": {"r²SCAN": -0.94, "HSE06": -1.68, "DD-PBE0": -2.55, "HISS": -2.32, "HSE06, relaxed": -1.66}, "formation_energy_eV": {"r²SCAN": 1.21, "HSE06": 1.16, "DD-PBE0": 0.83, "HISS": 1.31, "HSE06, relaxed": 1.12}, "of_which_the_images'_correction_in_r²SCAN_eV": 0.02, "relaxed_at_+1,_in_r²SCAN_at_the_lower_cutoff": {"over_the_form_given_at_+1_eV": 1.49, "film's_furthest_atom_from_its_first_place_Å": 3.26}}], "level_(+1/−1)_from_the_conduction_edge_eV": {"r²SCAN": 0.99, "HSE06": 0.8, "DD-PBE0": 0.39, "HISS": 0.37, "HSE06, relaxed": 0.77}, "that_level_with_each_form_at_−1_eV": {"searched as H⁻ on metal": {"r²SCAN": 0.99, "HSE06": 0.8, "DD-PBE0": 0.39, "HISS": 0.37, "HSE06, relaxed": 0.77}, "searched as a hydroxyl beside two trapped electrons": {"r²SCAN": 1.16, "HSE06": 1.05, "DD-PBE0": 0.68, "HISS": 0.94, "HSE06, relaxed": 1.01}}, "stable_charge_at_the_conduction_edge,_before_any_hop": {"r²SCAN": "+1", "HSE06": "+1", "DD-PBE0": "+1", "HISS": "+1", "HSE06, relaxed": "+1"}, "those_methods_agree_on_it": true, "notes": ["At charge +1, the film doesn't go back once the defect is undone, but in r²SCAN stays 0.27 eV over where it began.", "At charge 0, in relaxed HSE06, the electrons lie in the conduction band, so there is no value.", "At charge 0, the program warns of unconfirmed_state in HSE06, DD-PBE0 and HISS.", "At charge 0, the program warns of gap_may_close in relaxed HSE06.", "At charge 0, relaxing in HSE06 led to another structure, with a move of 1.5 Å, so that has no value.", "In the first form at −1, the film doesn't go back once the defect is undone, but in r²SCAN stays 0.29 eV over where it began.", "In the second form at −1, the film doesn't go back once the defect is undone, but in r²SCAN stays 1.09 eV over where it began."], "note_on_the_runs": "A run of rough relaxations has up to four, with the time of all and the steps of the longest.", "run_times": ["rough r²SCAN relaxations of a search, in our DFT code, 29 runs (168 to 169 atoms): 45 to 534 s each on 8 vCPUs (AMD EPYC).", "relaxations with a learned potential, and not DFT, 2 runs (169 atoms): 4 to 9 s each on one shared H100.", "rough r²SCAN relaxations of a search, in our DFT code, 29 runs (168 to 169 atoms): 95 to 3,264 s each on 4 vCPUs (AMD EPYC, Intel Xeon).", "r²SCAN relaxation and single point, in our DFT code, 7 runs (168 to 169 atoms): 158 to 665 s each on 8 vCPUs (AMD EPYC, Intel Xeon).", "single points in HSE06, DD-PBE0, HISS, with the search for lower states, in our DFT code, 2 runs (169 atoms): 49 to 54 s each on one H100.", "HSE06 relaxation and single point, in our DFT code, 2 runs (169 atoms): 27 s each on one H100.", "r²SCAN force constants by finite differences, in our DFT code, 3 runs (169 atoms): 192 to 454 s each on 8 vCPUs (AMD EPYC, Intel Xeon).", "single points in HSE06, DD-PBE0, HISS, with the search for lower states, in our DFT code, 3 runs (168 to 169 atoms): 37 to 201 s each on one H200.", "HSE06 relaxation and single point, in our DFT code, 3 runs (168 to 169 atoms): 24 to 81 s each on one H200.", "the molecule H₂ in each method, in our DFT code (2 atoms): 114 s on 8 vCPUs (AMD EPYC).", "r²SCAN relaxation and single point, in our DFT code (168 atoms): 18 s on one H100.", "single points in r²SCAN, HSE06, DD-PBE0, HISS, with the search for lower states, in our DFT code (168 atoms): 133 s on one H100.", "single points in HSE06, with the search for lower states, in our DFT code (168 atoms): 36 s on one H200."]}